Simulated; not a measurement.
{"formula": "MgH2", "space_group": "P4_2/mnm", "property": "relaxed structure and ground state", "method": {"name": "PBEsol", "program": "VASP 6.6.1", "in_general": "The crystal is relaxed with density functional theory in VASP, a plane-wave PAW code, using PBEsol, a GGA functional, with spin. DFT starts from a learned potential's guess (PET-MAD or PET-OMat) where that lies near the starting structure, and from the starting structure too where the guess goes far. A few collinear magnetic orders are tried wherever a moment survives, and the relaxation keeps the starting symmetry unless such an order lowers it. All this is at 0 K, for perfectly ordered crystals, without zero-point energy, spin–orbit coupling, a Hubbard U or long-range dispersion forces. VASP gives the energies, forces and stresses, and our own optimiser moves the atoms and the cell, with the stress corrected for the finite cutoff."}, "structure": {"cell": {"a": 4.478, "c": 3.009}, "sites": [["Mg", "2a", 0, 0, 0], ["H", "4f", 0.3045, 0.3045, 0]], "relaxed_in": "PBEsol", "starting_structure": "a measured one from the Crystallography Open Database", "before_relaxation": {"space_group": "P4_2/mnm", "cell": {"a": 4.517, "c": 3.021}, "sites": [["Mg", "2a", 0, 0, 0], ["H", "4f", 0.306, 0.306, 0]]}}, "values": {"volume_Å3_per_atom": 10.06, "density_g_per_cm3": 1.45, "formation_energy_eV_per_atom": -0.207, "band_gap_eV": 3.47, "least_direct_gap_eV": 4.39, "magnetic_order": "none"}, "measured": ["Measured at an unlisted temperature: a = 4.517 Å and c = 3.021 Å (Ellinger et al., Journal of the American Chemical Society 77, 2647, 1955; COD 4124639). The relaxed volume is 2.1% smaller. In the measured cell, the relaxed fractional coordinates put every atom within 0.01 Å of its measured place."], "notes_on_the_results": {"notes": ["Relaxed MgH₂: space group P4_2/mnm, 6 atoms in the primitive cell, 10.06 Å³ per atom, 1.45 g/cm³", "Neighbours: Mg has 6 H (2 at 1.93 and 4 at 1.95 Å) [MgH₆ octahedron, angles 79 to 101°]. H has 3 Mg (1 at 1.93 and 2 at 1.95 Å). The shortest Mg–Mg distance is 3.01 Å.", "Formation energy: −0.207 eV per atom, from hcp Mg (space group P6_3/mmc) and H₂ molecules.", "Magnetism: no moments survive from a start with parallel spins.", "Band gap (PBEsol): 3.47 eV, indirect, from a point near k = (0.15, 0.15, 0.07) to a point near k = (0.4, 0.4, 0.5). The least direct gap is 4.39 eV, at a point near k = (0.35, 0.35, 0.5). Here k is in the reciprocal axes of the conventional cell."]}, "run_times": {"this_calculation": ["VASP, PBEsol single point, 2 runs (6 atoms): 7 s (320 k-points) and 9 s (72 k-points, spin-polarised, light settings) on 16 vCPUs.", "The learned potential PET-OMat, finite-difference Hessian to precondition DFT's relaxation (6 atoms): 10 s on 4 vCPUs (Intel Xeon).", "VASP, PBEsol relaxation (6 atoms, 72 k-points, 3 steps): 13 s on 16 vCPUs (Intel Xeon).", "VASP, PBEsol single point with band energies (6 atoms, 144 k-points, bands at 157 k-points): 19 s on 16 vCPUs (AMD EPYC).", "Together these used 13 vCPU-minutes."]}}